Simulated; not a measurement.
{"material": "amorphous Sb₃₄Ge₁₇Se₄₉", "family": "infrared chalcogenide glasses", "design": {"base": "Se", "second": "Sb", "second_percent": 34, "third": "Ge", "third_percent": 17, "fourth": null, "fourth_percent": 0}, "nominal_atomic_percent": {"Ge": 17.0, "Sb": 34.0, "Se": 49.0}, "method": "One cell of this glass, which learned potentials quenched from the melt and DFT then relaxed. One cell's values scatter about the glass's. The melts were cooled under a load, which was chosen to bring six trial glasses near their measured densities. So fast a quench leaves more disorder than a real glass has, and the composition may really crystallise or unmix. VASP then calculated the cells in r²SCAN+rVV10 at one k-point, without spin. A cell counts as relaxed if no force is over 0.15 eV/Å. A learned potential proposes how the ions follow a strain or a field, and directions in which it slides are pinned. That can leave one cell's modulus a fifth too high. The moduli are Voigt's averages, an upper bound. Neighbours are counted within 0.4 Å of the sum of their covalent radii but not across four-membered rings, and their means are over the atoms. The mean bond length averages each kind of bond's median. The formation energy is from the elements' crystals and molecules, whose runs had their own cutoff and k-meshes, with no correction. The electrons' responses are plain r²SCAN's. The spectrum is of independent electrons on a finer mesh, with the empty bands raised by HSE06's shift. Tauc's line is fitted where α is 100,000 to 400,000 per cm. The index is at 1550 nm, from that spectrum alone. The index leaves out the defects' absorption, below the Tauc gap or under 0.25 eV in r²SCAN. A nearly gapless cell's index can be a fifth from the others'.", "check_against_measurements": {"summary": "Against measurements on chalcogenide films and glasses, this method's mean error, and its root-mean-square error in a change, were: density 3% low and 4% (32 cases, and 1 with no value); Young's modulus 14% low and 20% (32 cases); index 7% high and 11% (18 cases); dielectric constant κ 4% high and 24% (8 cases, and 2 with no value); Tauc gap 22% low and 29% (27 cases). Over amorphous materials of all sorts, they were 1% high and 2% for 50 bond lengths, and 1% high and 13% for 53 coordination numbers. Between like materials the Tauc gap did no better than predicting no change. There were too few cases to judge dielectric constant κ. No formation energy or thermal conductivity was compared.", "properties": {"density": {"bar": "met", "least_change_taken_as_resolved": "10%"}, "Young's modulus": {"bar": "missed, with an error in a change of 20%, against a bar of 13% and 44% for predicting no change", "least_change_taken_as_resolved": "22%"}, "refractive index": {"bar": "missed, with an error in a change of 11%, against a bar of 3.5% and 22% for predicting no change", "least_change_taken_as_resolved": "13%"}, "mean bond length": {"bar": "missed, with an error in a change of 2.7% among films, against a bar of 2% and 22% for predicting no change", "least_change_taken_as_resolved": "4%"}, "mean coordination number": {"bar": "missed, with an error in a change of 13% (15% among films), against a bar of 10% and 69% for predicting no change", "least_change_taken_as_resolved": "17%"}}, "failed": {"Tauc gap, between like materials": "an error in a change of 29%, against a bar of 9% and 24% for predicting no change"}}, "atoms_in_the_cell": {"Ge": 17, "Sb": 34, "Se": 49}, "density_g_per_cm3": 5.202, "youngs_modulus_gpa": 25.763, "mean_coordination": 2.74, "mean_bond_length_angstrom": 2.607, "formation_energy_ev_per_atom": -0.116, "static_dielectric_constant": 20.876, "refractive_index": 3.833, "tauc_gap_ev": 0.766, "bulk_modulus_gpa": 18.822, "shear_modulus_gpa": 10.128, "electronic_dielectric_constant": 12.601, "hse06_gap_between_levels_at_gamma_ev": 0.859, "failures": [], "structure_from_the_learned_potential": {"cubic_cell_side_angstrom": 14.279, "positions_angstrom": {"Ge": [[10.022, 5.056, 3.867], [12.379, 10.012, 11.857], [2.463, 9.092, 3.129], [10.261, 3.516, 7.748], [7.085, 8.743, 0.054], [14.167, 3.321, 11.77], [10.459, 6.115, 12.398], [2.054, 1.982, 8.809], [2.857, 4.941, 10.478], [12.882, 11.971, 0.285], [11.42, 4.835, 5.964], [11.046, 1.161, 7.632], [11.783, 4.0, 0.468], [13.223, 10.92, 2.861], [11.287, 12.088, 6.002], [7.148, 4.983, 6.665], [8.132, 7.238, 12.697]], "Sb": [[4.708, 10.114, 2.091], [6.185, 0.109, 1.368], [6.095, 1.979, 13.434], [13.855, 2.533, 3.708], [7.068, 4.848, 0.968], [10.879, 13.706, 0.986], [1.505, 14.198, 5.556], [8.006, 2.738, 11.002], [11.072, 0.294, 5.037], [3.695, 3.583, 13.889], [8.148, 0.117, 4.737], [13.811, 13.468, 8.99], [11.47, 7.242, 2.895], [9.268, 5.245, 9.657], [8.196, 10.202, 5.27], [10.463, 1.343, 11.55], [4.902, 2.158, 6.033], [2.591, 10.079, 8.155], [1.66, 12.341, 12.487], [9.722, 7.668, 7.932], [4.275, 1.476, 2.987], [6.302, 11.231, 9.204], [9.56, 11.115, 1.538], [2.096, 1.706, 1.133], [7.854, 7.506, 2.257], [3.728, 7.411, 8.153], [4.504, 0.2, 11.786], [9.17, 10.552, 11.249], [7.161, 0.984, 8.904], [0.516, 8.435, 5.78], [13.667, 6.356, 9.974], [1.947, 9.418, 12.121], [5.372, 10.56, 5.752], [14.186, 6.584, 3.572]], "Se": [[3.558, 13.426, 4.156], [1.077, 10.64, 4.407], [3.943, 10.959, 10.222], [13.724, 4.202, 5.709], [2.908, 7.624, 5.009], [2.318, 2.421, 5.781], [1.021, 8.011, 1.65], [12.093, 6.827, 7.219], [10.505, 9.583, 13.292], [4.115, 12.694, 13.581], [0.859, 12.682, 0.628], [5.115, 4.714, 5.506], [8.538, 6.682, 5.724], [13.327, 2.445, 13.819], [12.503, 3.971, 10.181], [11.42, 10.254, 4.474], [1.334, 5.585, 8.454], [13.475, 1.384, 7.671], [4.685, 8.64, 14.257], [9.787, 3.939, 13.469], [6.756, 5.434, 8.938], [11.452, 3.043, 2.633], [6.353, 5.635, 12.852], [13.334, 11.664, 7.161], [8.295, 2.915, 6.426], [11.287, 9.733, 9.767], [1.183, 3.933, 2.299], [2.139, 13.744, 8.224], [0.676, 9.559, 9.827], [10.518, 13.931, 9.414], [7.847, 12.067, 3.413], [9.363, 13.857, 13.084], [7.698, 8.481, 10.681], [5.77, 8.198, 3.599], [6.747, 13.468, 10.84], [3.962, 7.133, 10.714], [7.499, 11.118, 14.14], [8.165, 1.451, 2.524], [9.193, 11.685, 7.167], [6.045, 8.827, 7.606], [4.621, 4.597, 1.842], [0.948, 5.458, 12.144], [5.51, 12.712, 7.241], [12.903, 12.279, 12.076], [1.273, 1.485, 11.267], [13.171, 13.298, 3.189], [4.766, 2.259, 8.783], [12.146, 6.349, 0.494], [13.875, 8.66, 13.015]]}}, "structure_relaxed_by_dft": {"cubic_cell_side_angstrom": 14.344, "positions_angstrom": {"Ge": [[10.048, 5.165, 3.968], [12.388, 10.027, 11.864], [2.504, 9.116, 3.103], [10.421, 3.544, 7.815], [7.146, 8.709, 14.327], [14.192, 3.426, 11.845], [10.414, 6.186, 12.272], [1.723, 2.044, 8.902], [2.886, 4.963, 10.292], [12.945, 11.643, 0.308], [11.477, 4.932, 6.036], [11.152, 1.14, 7.623], [11.735, 4.226, 0.484], [13.339, 10.946, 3.091], [11.413, 12.17, 6.176], [7.214, 4.929, 6.741], [8.087, 7.23, 12.596]], "Sb": [[4.784, 10.132, 2.059], [6.129, 0.022, 1.403], [6.061, 1.944, 13.573], [13.848, 2.628, 3.711], [6.974, 4.854, 0.908], [10.969, 13.662, 0.95], [1.548, 14.262, 5.767], [8.138, 2.675, 10.911], [11.334, 0.144, 4.848], [3.637, 3.533, 13.956], [8.261, 0.008, 4.661], [13.817, 13.601, 9.238], [11.512, 7.35, 3.085], [9.316, 5.138, 9.728], [8.371, 10.301, 5.365], [10.605, 1.362, 11.646], [4.941, 2.076, 6.057], [2.598, 10.18, 8.219], [1.644, 12.324, 12.613], [9.655, 7.689, 7.982], [4.204, 1.407, 3.003], [6.281, 11.342, 9.251], [9.646, 11.123, 1.475], [2.023, 1.686, 1.131], [7.952, 7.461, 2.149], [3.746, 7.485, 8.079], [4.505, 0.216, 11.803], [9.136, 10.632, 11.323], [7.303, 0.971, 8.771], [0.634, 8.36, 5.794], [13.737, 6.449, 9.97], [1.937, 9.376, 12.172], [5.507, 10.613, 5.732], [14.254, 6.631, 3.524]], "Se": [[3.537, 13.475, 4.207], [1.189, 10.64, 4.546], [3.927, 10.996, 10.316], [13.778, 4.306, 5.7], [3.017, 7.607, 4.934], [2.342, 2.423, 5.866], [0.925, 8.199, 1.638], [12.091, 6.968, 7.266], [10.519, 9.645, 13.353], [4.185, 12.667, 13.511], [0.92, 12.422, 0.746], [5.209, 4.646, 5.543], [8.521, 6.695, 5.762], [13.362, 2.695, 13.946], [12.55, 4.042, 10.233], [11.612, 10.262, 4.779], [1.278, 5.673, 8.358], [13.634, 1.373, 7.696], [4.747, 8.642, 14.295], [9.76, 4.051, 13.506], [6.795, 5.487, 8.989], [11.417, 3.197, 2.629], [6.319, 5.611, 12.807], [13.398, 11.76, 7.43], [8.43, 2.89, 6.505], [11.197, 9.728, 9.834], [1.212, 3.942, 2.308], [2.164, 13.909, 8.435], [0.7, 9.555, 9.855], [10.855, 13.999, 9.54], [7.851, 12.07, 3.395], [9.387, 14.024, 13.205], [7.545, 8.647, 10.723], [5.965, 8.293, 3.57], [6.769, 13.597, 10.831], [4.026, 7.159, 10.629], [7.531, 11.097, 14.239], [8.079, 1.431, 2.513], [9.205, 11.963, 7.196], [6.016, 8.904, 7.644], [4.513, 4.784, 1.75], [1.059, 5.506, 12.062], [5.416, 12.741, 7.253], [12.975, 12.275, 12.18], [1.136, 1.503, 11.371], [13.355, 13.401, 3.409], [4.993, 2.196, 8.732], [11.95, 6.606, 0.608], [13.88, 8.532, 12.858]]}}, "run_times": ["melt and quench on a learned NEP in LAMMPS, and an anneal on PET-MAD-S 1.6, 6 runs (100 atoms): 995 to 1,332 s each on 4 vCPUs (AMD EPYC).", "r²SCAN+rVV10 relaxation in VASP, 6 runs (100 atoms): 365 to 1,662 s each on 16 vCPUs (AMD EPYC, Intel Xeon).", "r²SCAN response to a field in VASP, 3 runs (100 atoms): 1,494 to 2,938 s each on 16 vCPUs (AMD EPYC, Intel Xeon).", "r²SCAN+rVV10 force constants in VASP, 3 runs (100 atoms): 497 to 798 s each on 16 vCPUs (AMD EPYC, Intel Xeon).", "r²SCAN+rVV10 elastic constants in VASP, 6 runs (100 atoms): 607 to 1,235 s each on 16 vCPUs (AMD EPYC, Intel Xeon).", "HSE06 levels in VASP, 4 runs (100 atoms): 159 to 224 s each on 16 vCPUs (AMD EPYC, Intel Xeon).", "r²SCAN optical spectrum in VASP, 4 runs (100 atoms): 374 to 752 s each on 16 vCPUs (AMD EPYC, Intel Xeon).", "r²SCAN response to a field in VASP, with no result: 6,888 s on 16 vCPUs (Intel Xeon)."]}